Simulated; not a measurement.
{"formula": "CrRh12Zn3", "space_group": "P4/mmm", "property": "Bader charges", "method": {"name": "r²SCAN, with Bader's analysis of the density", "program": "our DFT code", "known_error": "In our tests on over 100 crystals, our DFT code's and VASP's mean charges of an element differed by 0.01 e in the median, and by about 0.3 e at most, in perchlorates, where our DFT code's match a calculation with all the electrons."}, "notes": ["Sites are numbered by element in the order of the structure's list, and are given only where an element's atoms differ by 0.05 e or more.", "A Bader charge is not an oxidation state: in a salt it's usually smaller, and in an alloy it also counts how the atoms share the space.", "Our own script averages the atoms' charges, and gives any maximum of the density on a bond between two like atoms of a non-metal or metalloid to those atoms.", "Electrons between the atoms, as in an electride, count as an atom's unless the density has a maximum there.", "The remaining notes are on the crystal's structure and ground state.", "r²SCAN puts the magnetic metals Cr, Fe and Co too low in energy beside many of their compounds, so one that has been made can seem unstable, most of all where that element is among its competing phases.", "r²SCAN can give a metal moments that are too large, or that the real one lacks, and can choose the wrong order."], "values": {"mean_charges_e": {"Cr": 1.05, "Rh": -0.22, "Zn": 0.54}, "charges_of_unlike_sites_e": {"Rh1": -0.3, "Rh2": -0.19, "Rh3": -0.2, "Rh4": -0.26, "Rh5": -0.18}, "mean_basin_volumes_Å3": {"Cr": 9.4, "Rh": 14.8, "Zn": 10.2}}, "structure": {"cell": {"a": 3.785, "c": 15.198}, "sites": [["Cr", "1a", 0, 0, 0], ["Rh", "1c", 0.5, 0.5, 0], ["Rh", "1d", 0.5, 0.5, 0.5], ["Rh", "2h", 0.5, 0.5, 0.2488], ["Rh", "4i", 0, 0.5, 0.1229], ["Rh", "4i", 0, 0.5, 0.3749], ["Zn", "1b", 0, 0, 0.5], ["Zn", "2g", 0, 0, 0.2504]], "relaxed_in": "r²SCAN", "starting_structure": "a calculated one from the Alexandria database"}, "ground_state": {"method": "r²SCAN", "program": "our DFT code", "energy_above_hull_meV_per_atom": 62, "magnetic_order": "antiferromagnetic"}, "run_times": {"this_property": ["Our DFT code, r²SCAN single point with Bader charges (32 atoms, 486 k-points, spin-polarised): 3.1 min on 16 vCPUs (Intel Xeon)."]}}